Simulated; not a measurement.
{"formula": "C9H10N2O4S", "space_group": "P2_1", "property": "electric field gradients and quadrupole couplings", "method": {"name": "r²SCAN+rVV10", "program": "dft", "known_error": "In our tests on 74 crystals, 83 quadrupole couplings of various elements lay typically 10% from the measured ones, and within 25% four times in five, though small ones can be far off."}, "notes": ["The gradients are for atoms at rest. Vzz is the tensor's principal value of largest size. A coupling is the size of eQVzz/h, for the isotope's tabulated quadrupole moment Q (Stone, IAEA, INDC(NDS)-0833, 2021). A site's number counts its element's sites in the structure's order.", "Our tests had no ²H, and no ¹⁴N in a molecule. Where water or a CH₃, NH₃ or NH₄ group turns, a measured coupling is an average, and can be far smaller.", "The remaining notes are on the crystal's structure and ground state.", "In a crystal of molecules, the gap in r²SCAN+rVV10 was typically 35 to 45% narrower than by G₀W₀ in our tests."], "caution": "Some of these results are doubtful; see the notes after them.", "values": {"sites": {"C1": {"Vzz_1e21_V_per_m2": 3.77, "asymmetry": 0.35}, "C2": {"Vzz_1e21_V_per_m2": 3.66, "asymmetry": 0.63}, "C3": {"Vzz_1e21_V_per_m2": 2.5, "asymmetry": 0.14}, "C4": {"Vzz_1e21_V_per_m2": -3.79, "asymmetry": 0.95}, "C5": {"Vzz_1e21_V_per_m2": -1.82, "asymmetry": 0.86}, "C6": {"Vzz_1e21_V_per_m2": 2.2, "asymmetry": 0.18}, "C7": {"Vzz_1e21_V_per_m2": 3.6, "asymmetry": 0.28}, "C8": {"Vzz_1e21_V_per_m2": -2.41, "asymmetry": 0.16}, "C9": {"Vzz_1e21_V_per_m2": 3.93, "asymmetry": 0.37}, "H1": {"Vzz_1e21_V_per_m2": 2.9, "asymmetry": 0.05, "isotope": "2H", "quadrupole_coupling_size_MHz": 0.2, "highest_NQR_line_MHz": 0.153}, "H2": {"Vzz_1e21_V_per_m2": 2.59, "asymmetry": 0.02, "isotope": "2H", "quadrupole_coupling_size_MHz": 0.179, "highest_NQR_line_MHz": 0.135}, "H3": {"Vzz_1e21_V_per_m2": 2.47, "asymmetry": 0.0, "isotope": "2H", "quadrupole_coupling_size_MHz": 0.171, "highest_NQR_line_MHz": 0.128}, "H4": {"Vzz_1e21_V_per_m2": 3.31, "asymmetry": 0.16, "isotope": "2H", "quadrupole_coupling_size_MHz": 0.229, "highest_NQR_line_MHz": 0.181}, "H5": {"Vzz_1e21_V_per_m2": 2.92, "asymmetry": 0.06, "isotope": "2H", "quadrupole_coupling_size_MHz": 0.202, "highest_NQR_line_MHz": 0.155}, "H6": {"Vzz_1e21_V_per_m2": 3.39, "asymmetry": 0.14, "isotope": "2H", "quadrupole_coupling_size_MHz": 0.234, "highest_NQR_line_MHz": 0.184}, "H7": {"Vzz_1e21_V_per_m2": 2.65, "asymmetry": 0.07, "isotope": "2H", "quadrupole_coupling_size_MHz": 0.183, "highest_NQR_line_MHz": 0.141}, "H8": {"Vzz_1e21_V_per_m2": 3.0, "asymmetry": 0.09, "isotope": "2H", "quadrupole_coupling_size_MHz": 0.207, "highest_NQR_line_MHz": 0.16}, "H9": {"Vzz_1e21_V_per_m2": 3.71, "asymmetry": 0.14, "isotope": "2H", "quadrupole_coupling_size_MHz": 0.256, "highest_NQR_line_MHz": 0.201}, "H10": {"Vzz_1e21_V_per_m2": 3.12, "asymmetry": 0.16, "isotope": "2H", "quadrupole_coupling_size_MHz": 0.215, "highest_NQR_line_MHz": 0.17}, "O1": {"Vzz_1e21_V_per_m2": -14.4, "asymmetry": 0.32, "isotope": "17O", "quadrupole_coupling_size_MHz": 8.92, "highest_NQR_line_MHz": 2.62}, "O2": {"Vzz_1e21_V_per_m2": -18.8, "asymmetry": 0.87, "isotope": "17O", "quadrupole_coupling_size_MHz": 11.6, "highest_NQR_line_MHz": 3.14}, "O3": {"Vzz_1e21_V_per_m2": -18.7, "asymmetry": 0.92, "isotope": "17O", "quadrupole_coupling_size_MHz": 11.5, "highest_NQR_line_MHz": 3.09}, "O4": {"Vzz_1e21_V_per_m2": -14.1, "asymmetry": 0.5, "isotope": "17O", "quadrupole_coupling_size_MHz": 8.7, "highest_NQR_line_MHz": 2.5}, "N1": {"Vzz_1e21_V_per_m2": -6.56, "asymmetry": 0.23, "Vzz_axis": "at 87° to the line to its nearest atom, an H", "isotope": "14N", "quadrupole_coupling_size_MHz": 3.24, "highest_NQR_line_MHz": 2.62}, "N2": {"Vzz_1e21_V_per_m2": -6.09, "asymmetry": 0.26, "Vzz_axis": "at 89° to the line to its nearest atom, an H", "isotope": "14N", "quadrupole_coupling_size_MHz": 3.01, "highest_NQR_line_MHz": 2.45}, "S": {"Vzz_1e21_V_per_m2": 15.9, "asymmetry": 0.48, "isotope": "33S", "quadrupole_coupling_size_MHz": 26.7, "highest_NQR_line_MHz": 13.9}}}, "structure": {"cell": {"a": 8.744, "b": 4.709, "c": 11.812, "beta": 91.22}, "sites": [["C", "2a", 0.037, -0.0046, 0.3766], ["C", "2a", 0.1049, 0.6678, 0.6579], ["C", "2a", 0.1627, 0.4903, 0.0475], ["C", "2a", 0.1743, 0.5, 0.8315], ["C", "2a", 0.2214, 0.5832, 0.9475], ["C", "2a", 0.2296, 0.6291, 0.1428], ["C", "2a", 0.2578, 0.5046, 0.6487], ["C", "2a", 0.3381, 0.8236, 0.1133], ["C", "2a", 0.3721, 0.693, 0.5902], ["H", "2a", 0.0749, 0.3291, 0.0523], ["H", "2a", 0.1046, 0.8697, 0.6133], ["H", "2a", 0.1007, 0.3107, 0.8321], ["H", "2a", 0.158, 0.3654, 0.3943], ["H", "2a", 0.197, 0.5894, 0.2291], ["H", "2a", 0.2619, 0.0467, 0.4134], ["H", "2a", 0.2424, 0.3087, 0.6002], ["H", "2a", 0.4088, 0.955, 0.1678], ["H", "2a", 0.4592, 0.8356, 0.7406], ["H", "2a", 0.4643, 0.4894, 0.3822], ["O", "2a", 0.0337, 0.7339, 0.3825], ["O", "2a", 0.0979, 0.7301, 0.7759], ["O", "2a", 0.3038, 0.4472, 0.7625], ["O", "2a", 0.3674, 0.7108, 0.4852], ["N", "2a", 0.1636, 0.1501, 0.3923], ["N", "2a", 0.4669, 0.8443, 0.6556], ["S", "2a", 0.3581, 0.8415, 0.9697]], "relaxed_in": "r²SCAN+rVV10", "starting_structure": "a measured one from the Crystallography Open Database"}, "ground_state": {"method": "r²SCAN+rVV10", "program": "dft", "energy_above_hull_meV_per_atom": 226, "magnetic_order": "none"}, "notes_on_the_results": {"notes": ["By Löwdin's projections, N1's p orbital along the axis of Vzz holds 1.63 electrons, and the two across it 1.30 each on average; N2's p orbital along the axis of Vzz holds 1.62 electrons, and the two across it 1.30 each on average. These counts move charge from anions to cations, so they compare only between sites with like neighbours, and to about 0.03 electron. In our tests such counts followed large changes of a gradient, but not always those of about 10%.", "Where the asymmetry is near 1, Vzz's sign and axis say little.", "The remaining notes are on the crystal's structure and ground state.", "Its volume ends 6% smaller than in the measured structure from which it began. The calculation leaves out thermal and zero-point expansion."]}, "run_times": {"this_property": ["r²SCAN+rVV10 single point with electric field gradients (52 atoms, 96 k-points): 16 s on 16 vCPUs (AMD EPYC).", "r²SCAN+rVV10 single point (52 atoms, 96 k-points): 21 s on 16 vCPUs (AMD EPYC).", "Together these used 9.9 vCPU-minutes."]}}